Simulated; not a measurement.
{"formula": "SbSI", "space_group": "Pnma", "property": "the elastic constants, and the bulk, shear and Young's moduli", "method": {"name": "small strains, starting from the crystal as relaxed in r²SCAN", "program": "VASP 6.6.1", "run_in": "r²SCAN", "as_run": ["VASP strained the relaxed crystal, in r²SCAN."], "by_quantity": ["bulk modulus: r²SCAN, Hill's mean"], "in_general": "The cell is strained slightly along each independent direction, its atoms are relaxed, and the elastic constants are read from the stresses, in the ground state's own method and magnetic order. The moduli are Hill's means for a dense polycrystal at 0 K. They say how a perfect crystal gives at first, and nothing of when it yields or breaks. Our DFT code, VASP or ABINIT gives the forces and stresses, and our own scripts fit the constants to them. Outside our DFT code they also relax the atoms, and they correct VASP's stress for its cutoff.", "caveats": ["The moduli of chains, molecules or separate atoms can depend strongly on how dispersion forces are treated. In our tests on seven such crystals, rVV10 multiplied r²SCAN's bulk modulus by 1.0 to 2.1, most in a noble gas and least in those with hydrogen bonds."]}, "notes": ["VASP strained the relaxed crystal, in r²SCAN.", "The moduli of chains, molecules or separate atoms can depend strongly on how dispersion forces are treated. In our tests on seven such crystals, rVV10 multiplied r²SCAN's bulk modulus by 1.0 to 2.1, most in a noble gas and least in those with hydrogen bonds."], "caution": "Some of these results are doubtful; see the notes after them.", "values": {"bulk_modulus_in_GPa": 14, "shear_modulus_in_GPa": 7.4, "Young's_modulus_in_GPa": 19}, "structure": {"cell": {"a": 8.854, "b": 4.112, "c": 10.555}, "sites": [["Sb", "4c", 0.1073, 0.25, 0.1241], ["S", "4c", 0.3473, 0.25, 0.4611], ["I", "4c", 0.0165, 0.25, 0.6801]], "relaxed_in": "r²SCAN", "starting_structure": "a measured one from the Crystallography Open Database"}, "notes_on_the_results": {"notes": ["Elastic constants in GPa (atoms relaxed under strains of about 1%, x along a and y in the plane of a and b): C₁₁ = 19.7, C₁₂ = 5.6, C₁₃ = 6.0, C₂₂ = 57.6, C₂₃ = 8.9, C₃₃ = 19.0, C₄₄ = 13.5, C₅₅ = 4.3, C₆₆ = 2.8.", "A polycrystal, by Hill's mean: bulk modulus 13.7 GPa, shear modulus 7.4 GPa, Young's modulus 18.8 GPa, Poisson's ratio 0.27. The crystal is so anisotropic that the mean is only a rough guide, since Reuss's and Voigt's bounds put the shear modulus between 5.7 and 9.2 GPa.", "Each strained cell's stress is from a further run on its relaxed atoms, which was restarted until that stress changed by under 0.004 GPa."]}, "run_times": {"this_calculation": ["The learned potential PET-OMat, finite-difference Hessian to precondition DFT's relaxation, 7 runs (12 atoms): 8 to 11 s each on 4 vCPUs (AMD EPYC), summing to 59 s.", "VASP, r²SCAN relaxation in a fixed cell for the elastic constants, 7 runs (12 atoms, 60 k-points): from 5.5 min (2 steps) to 33 min (12 steps) on 16 vCPUs, summing to 1.8 h.", "VASP, r²SCAN single point for the elastic constants, 7 runs (12 atoms, 60 k-points, restarted until its stress was steady): 2.9 to 7.7 min each on 16 vCPUs, summing to 39 min.", "Together these used 39 vCPU-hours."]}}